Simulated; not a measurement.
{"formula": "Na3MoO3F3", "space_group": "R3", "property": "Seebeck coefficient against doping and temperature", "of": {"carriers": "holes"}, "method": {"name": "Boltzmann equation at a constant relaxation time, on r²SCAN's bands with spin–orbit coupling", "program": "The DFT code and BoltzTraP2 26.3.1", "known_error": "In our only tests with gaps over 1 eV in r²SCAN, on three oxides and TiCoSb, whose gaps reach 2.2 eV, it fell short of all 14 measured coefficients, typically by a third."}, "notes": ["BoltzTraP2 interpolated the bands from 66 k-points that symmetry leaves distinct, and misses further points near the edges by about 1 meV.", "Each mass is that of one parabolic band with as many holes and the same conductivity or Seebeck coefficient.", "While one sign of carrier conducts, the coefficient depends on how the relaxation time changes with energy, and not on its length. The second set of values has scattering in proportion to the density of states, which in doped crystals missed measurements by more, nearly always falling short, and sometimes had the wrong sign.", "Doping only moves the Fermi level in the static crystal's bands, which is crude at 10²¹ per cm³. Phonon drag and polarons are left out, and whether the crystal can be so doped or so heated isn't calculated.", "The remaining notes are on the crystal's structure and ground state.", "In a wide-gap oxide of Ti, V, Nb, Ta, Mo or W, the gap in r²SCAN is typically 0 to 15% below the measured edge of absorption, by our tests."], "caution": "Some of these results are doubtful; see the notes after them.", "structure": {"cell": {"a": 5.591, "c": 14.544}, "sites": [["Na", "3a", 0, 0, 0], ["Na", "3a", 0, 0, 0.2187], ["Na", "3a", 0, 0, 0.502], ["Mo", "3a", 0, 0, 0.7279], ["O", "9b", 0.029, 0.4064, 0.4448], ["F", "9b", 0.0796, 0.6916, 0.291]], "relaxed_in": "r²SCAN", "starting_structure": "a measured one from the Crystallography Open Database"}, "values": {"net_doping_per_cm3": [1e+18, 1e+19, 1e+20, 1e+21], "seebeck_coefficient_microvolt_per_K": {"300 K": [819, 620, 422, 221], "600 K": [847, 649, 450, 249], "900 K": [868, 669, 471, 270]}, "seebeck_coefficient_with_scattering_by_density_of_states_microvolt_per_K": {"300 K": [819, 620, 422, 225], "600 K": [850, 651, 453, 252], "900 K": [866, 668, 469, 268]}, "seebeck_coefficient_by_axis_microvolt_per_K": {"a": {"300 K": [818, 620, 421, 220], "600 K": [844, 646, 447, 246], "900 K": [864, 665, 467, 266]}, "c": {"300 K": [948, 750, 553, 365], "600 K": [996, 798, 599, 398], "900 K": [972, 773, 575, 373]}}, "conductivity_over_relaxation_time_1e18_per_ohm_m_s": {"300 K": [0.0019, 0.019, 0.19, 1.8], "600 K": [0.0012, 0.012, 0.12, 1.1], "900 K": [0.00077, 0.0077, 0.077, 0.74]}, "conductivity_over_relaxation_time_by_axis_1e18_per_ohm_m_s": {"a": {"300 K": [0.0029, 0.029, 0.29, 2.7], "600 K": [0.0017, 0.017, 0.17, 1.6], "900 K": [0.0011, 0.011, 0.11, 1.1]}, "c": {"300 K": [3.2e-05, 0.00032, 0.0032, 0.033], "600 K": [7e-05, 0.0007, 0.007, 0.073], "900 K": [8.4e-05, 0.00084, 0.0084, 0.085]}}, "fermi_level_below_the_valence_band_top_eV": {"300 K": [-0.2, -0.15, -0.09, -0.02], "600 K": [-0.45, -0.33, -0.21, -0.09], "900 K": [-0.71, -0.53, -0.35, -0.17]}, "conductivity_mass_in_electron_masses": {"300 K": [14, 14, 15, 15], "600 K": [24, 24, 24, 25], "900 K": [36, 36, 37, 38]}, "seebeck_mass_in_electron_masses": {"300 K": [12, 12, 12, 11], "600 K": [7.7, 7.7, 7.7, 7.3], "900 K": [6.0, 6.0, 6.0, 5.8]}, "highest_power_factor_over_relaxation_time_1e10_W_per_m_K2_s": {"300 K": 8.9, "600 K": 6.9, "900 K": 5.4}, "doping_at_that_power_factor_per_cm3": {"300 K": 1e+21, "600 K": 1e+21, "900 K": 1e+21}, "seebeck_coefficient_at_that_power_factor_microvolt_per_K": {"300 K": 221, "600 K": 249, "900 K": 270}, "gap_of_these_bands_eV": 4.42}, "ground_state": {"method": "r²SCAN", "program": "dft", "energy_above_hull_meV_per_atom": 0, "magnetic_order": "none"}, "notes_on_the_results": {"notes": ["The holes are so heavy that they may hop rather than move in bands, which the calculation assumes.", "The bands have a gap of 4.42 eV, against a gap of 4.43 eV without spin–orbit coupling.", "Within 0.3 eV of their top, the valence bands have maxima at a point near k = (0.68, −0.33, 0.33) (2 valleys), at Γ (one valley, 0.12 eV lower), at a point near k = (0.26, −0.05, 0.27) (one valley, in one spin–orbit branch, 0.20 eV lower) and at the zone-boundary point k = (0, 0, 1.5) (one valley, in one spin–orbit branch, 0.21 eV lower). Here k is in the reciprocal axes of the conventional cell. Valleys with a barrier of under 15 meV between them count as one. Where the coupling parts the spins, a valley that is named for a point may lie beside it.", "The values without an axis are for grains of all orientations side by side. It can conduct under 5% as well along c as it does at best, so the coefficient there is of little use.", "The highest power factor is sought among the dopings of 10¹⁷ to 10²¹ per cm³ that give the coefficient the carriers' own sign, and leave the Fermi level within 0.5 eV of the gap. At 300, 600 and 900 K it is still rising at one of those limits."]}, "run_times": {"this_property": ["r²SCAN+SOC single point with band energies, 2 runs (10 atoms, 4×4×4 k-mesh): 10 s (bands at 46 k-points) and 12 s (bands at 60 k-points) on 16 vCPUs (AMD EPYC).", "BoltzTraP2, band interpolation and Boltzmann transport (10 atoms, 14 bands, 66 irreducible k-points): 7 s on 4 vCPUs (AMD EPYC).", "BoltzTraP2, band interpolation and search for valleys (10 atoms, 14 bands, 66 irreducible k-points): 3 s on 4 vCPUs (AMD EPYC).", "Together these used 6.5 vCPU-minutes."]}}